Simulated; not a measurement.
{"formula": "Cu13Fe2Ge2S16", "space_group": "P-43m", "property": "relaxed structure and formation energy", "method": {"name": "r²SCAN", "program": "dft", "known_error": "On magnetic metals in our tests, it missed measured formation enthalpies by 0.08 eV per atom and volumes by 2% on average. Its competing phases and elements may have used any of our builds. Put on one zero, their energies agreed within 0.13 meV per atom in nine of ten, but about one magnetic run in fifty ended in another state."}, "notes": ["A learned potential took the relaxation's first steps, and DFT finished it. No distortion of lower symmetry was looked for, except any that an order of spins or orbitals brings, so the crystal may be unstable against one.", "The hull is built from a list of measured and predicted phases of these elements, in the same method. Most of those were relaxed by a learned potential and then loosely by DFT, which in a few left the potential's cell as it was.", "In our tests the cohesive energies of 22 transition metals missed by 0.4 eV per atom on average, and a compound carries its elements' errors in proportion.", "The states at the Fermi level are averaged over about 0.1 eV.", "A label such as Cu1 counts that element's sites, in the structure's order.", "Our list of phases has no other structure of this formula, so none was compared.", "The relaxed crystal is itself among the listed phases, one from the Materials Project.", "r²SCAN can give a metal moments that are too large, or that the real one lacks, and can choose the wrong order."], "values": {"formation_energy_eV_per_atom": -0.39, "energy_above_hull_meV_per_atom": 31, "cohesive_energy_eV_per_atom": 3.87, "band_gap_eV": 0.0, "states_at_fermi_level_per_eV_per_atom": 0.38, "unenhanced_sommerfeld_coefficient_mJ_per_K2_per_mol_of_atoms": 0.89, "density_g_per_cm3": 4.58, "volume_Å3_per_atom": 17.52, "magnetic_order": "ferromagnetic", "kind_of_order_is_decided_in_this_method": true, "net_moment_μB_per_formula_unit": 5.04, "dimensions_of_bonding": 3, "is_polar": false, "nearest_neighbours_Å": {"Fe–S": 2.23, "Cu–S": 2.25, "Ge–S": 2.25}, "neighbours": {"Cu1 and Cu2": "4 S at 2.33 to 2.34 Å and 6 Cu at 2.63 to 2.69 Å [CuS₄ tetrahedron]", "Cu3 and Cu4": "4 S at 2.25 to 2.33 Å and 1 Cu at 2.63 to 2.69 Å [CuS₄ tetrahedron]", "Cu5": "4 S (2 at 2.25 and 2 at 2.30 Å) [CuS₄ tetrahedron, angles 107 to 113°]", "Fe": "4 S (3 at 2.23 and 1 at 2.26 Å) [FeS₄ tetrahedron]", "Ge": "4 S (3 at 2.25 and 1 at 2.29 Å) [GeS₄ tetrahedron]", "S1": "1 Fe at 2.26 Å and 4 Cu (3 at 2.30 and 1 at 2.34 Å)", "S2": "1 Ge at 2.29 Å and 4 Cu at 2.33 Å", "S3": "1 Ge at 2.25 Å and 3 Cu (1 at 2.28 and 2 at 2.30 Å)", "S4": "1 Fe at 2.23 Å and 3 Cu at 2.25 Å"}, "shortest_distances_of_other_pairs_Å": {"Cu–Ge": 3.64, "Cu–Fe": 3.67}, "lowest_mixture_of_other_formulas": [{"formula": "Cu13FeGe3S16", "space_group": "P-43n", "share_of_atoms": 0.667, "formation_energy_eV_per_atom": -0.426, "structure_is_by_analogy": true}, {"formula": "CuFeS2", "space_group": "I-42d", "share_of_atoms": 0.162, "formation_energy_eV_per_atom": -0.539, "structure_is_from": "the Materials Project"}, {"formula": "CuS", "space_group": "R-3m", "share_of_atoms": 0.121, "formation_energy_eV_per_atom": -0.293, "structure_is_from": "our own calculations"}, {"formula": "Cu3S2", "space_group": "P-42_1m", "share_of_atoms": 0.051, "formation_energy_eV_per_atom": -0.267, "structure_is_by_analogy": true}], "energy_above_that_mixture_meV_per_atom": 31}, "measured": ["Measured on Cu13Ge2Fe2S16 (germanite, cubic, P-43n): density 4.46 g/cm³ (X-ray density)."], "structure": {"cell": {"a": 10.497}, "sites": [["Cu", "1a", 0, 0, 0], ["Cu", "1b", 0.5, 0.5, 0.5], ["Cu", "6f", 0.2507, 0, 0], ["Cu", "6g", 0.2442, 0.5, 0.5], ["Cu", "12h", 0.2554, 0.5, 0], ["Fe", "4e", 0.2528, 0.2528, 0.2528], ["Ge", "4e", 0.7546, 0.7546, 0.7546], ["S", "4e", 0.1287, 0.1287, 0.1287], ["S", "4e", 0.6284, 0.6284, 0.6284], ["S", "12i", 0.1253, 0.1253, 0.6241], ["S", "12i", 0.3733, 0.3733, 0.1263]], "relaxed_in": "r²SCAN", "before_relaxation": {"source": "a calculated one from the Materials Project", "space_group": "P-43m", "cell": {"a": 10.55}, "sites": [["Cu", "1a", 0, 0, 0], ["Cu", "1b", 0.5, 0.5, 0.5], ["Cu", "6f", 0.2534, 0, 0], ["Cu", "6g", 0.2398, 0.5, 0.5], ["Cu", "12h", 0.2554, 0.5, 0], ["Fe", "4e", 0.2508, 0.2508, 0.2508], ["Ge", "4e", 0.7533, 0.7533, 0.7533], ["S", "4e", 0.1288, 0.1288, 0.1288], ["S", "4e", 0.6274, 0.6274, 0.6274], ["S", "12i", 0.1257, 0.1257, 0.6231], ["S", "12i", 0.3704, 0.3704, 0.1276]]}}, "notes_on_the_results": {"notes": ["Through its 4 S, each Cu shares edges with 0 to 6 Cu, and corners with 0 to 8 Cu (Cu–S–Cu 107 to 111°), 0 to 4 Fe and 0 to 4 Ge. Through its 4 S, Fe shares corners with 13 Cu. Through its 4 S, Ge shares corners with 13 Cu.", "The formation energy is relative to fcc Cu, ferromagnetic bcc Fe, diamond Ge and orthorhombic S₈.", "The CuS in the mixture lies 8 meV per atom below a measured form, which is in space group P6_3/mmc (COD 9009723)."]}, "run_times": {"relaxation_and_ground_state": ["The learned potential PET-OMat, first guess at the structure, which DFT may not use (66 atoms): 11 s on 4 vCPUs (AMD EPYC).", "r²SCAN single point, 17 runs: from 27 s (66 atoms, 54 k-points, light settings) to 16 min (132 atoms, 75 k-points, spin-polarised) on 16 vCPUs, summing to 65 min.", "r²SCAN relaxation, 6 runs (spin-polarised): from 95 s (66 atoms, 108 k-points, 2 steps) to 6.6 min (132 atoms, 16 k-points, 4 steps) on 16 vCPUs, summing to 22 min.", "r²SCAN single point with band energies, 2 runs (66 atoms, 108 k-points, spin-polarised): 6.2 min (bands at 42 k-points) and 6.5 min (bands at 6 k-points) on 16 vCPUs (Intel Xeon).", "Together these used 27 vCPU-hours."]}}